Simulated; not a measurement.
{"formula": "Mg3Cd", "space_group": "P6_3/mmc", "property": "relaxed structure and ground state", "method": {"name": "BLYP", "program": "dft", "in_general": "The crystal is relaxed with density functional theory in a plane-wave PAW code, using BLYP, a GGA functional, with spin. DFT starts from a learned potential's guess (PET-MAD or PET-OMat) where that lies near the starting structure, and from the starting structure too where the guess goes far. A few collinear magnetic orders are tried wherever a moment survives, and the relaxation keeps the starting symmetry unless such an order lowers it. All this is at 0 K, for perfectly ordered crystals, without zero-point energy, spin–orbit coupling, a Hubbard U or long-range dispersion forces."}, "structure": {"cell": {"a": 6.408, "c": 5.099}, "sites": [["Mg", "6h", 0.8324, 0.6648, 0.25], ["Cd", "2c", "1/3", "2/3", 0.25]], "relaxed_in": "BLYP", "starting_structure": "a calculated one from the Materials Project", "before_relaxation": {"space_group": "P6_3/mmc", "cell": {"a": 6.3, "c": 4.947}, "sites": [["Mg", "6h", 0.8325, 0.665, 0.25], ["Cd", "2c", "1/3", "2/3", 0.25]]}}, "values": {"volume_Å3_per_atom": 22.67, "density_g_per_cm3": 3.39, "formation_energy_eV_per_atom": -0.076, "band_gap_eV": 0.0, "magnetic_order": "none"}, "notes_on_the_results": {"notes": ["Relaxed Mg₃Cd: space group P6_3/mmc, 8 atoms in the primitive cell, 22.67 Å³ per atom, 3.39 g/cm³", "Neighbours: Mg has 4 Cd (2 at 3.14 and 2 at 3.20 Å) and 8 Mg (4 at 3.16, 2 at 3.19 and 2 at 3.22 Å) [anticuboctahedron]. Cd has 12 Mg (6 at 3.14 and 6 at 3.20 Å) [anticuboctahedron].", "Formation energy: −0.076 eV per atom, from hcp Mg (space group P6_3/mmc) and hcp Cd (space group P6_3/mmc).", "Magnetism: no moments survive from a start with parallel spins.", "Band gap (BLYP): none, so it is a metal. The density of states at the Fermi level, averaged over about 0.1 eV, is 0.35 per eV per atom."]}, "run_times": {"this_calculation": ["BLYP single point, 4 runs (8 atoms): from 6 s (80 k-points, spin-polarised) to 8 s (640 k-points) on 4 vCPUs (AMD EPYC), summing to 27 s.", "BLYP relaxation (8 atoms, 288 k-points, 5 steps): 12 s on 4 vCPUs (AMD EPYC).", "BLYP single point with band energies (8 atoms, 288 k-points, bands at 116 k-points): 11 s on 4 vCPUs (AMD EPYC).", "Together these used 3.3 vCPU-minutes."]}}